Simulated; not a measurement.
{"formula": "Cu2InAlTe4", "space_group": "I-4", "property": "Raman spectrum", "method": {"name": "harmonic modes at Γ, from force constants by displacements in r²SCAN+rVV10, and Born charges and Raman tensors by perturbation theory in r²SCAN, with Placzek's formula for a powder's areas at 532 nm and 300 K, off resonance", "program": "The DFT code, with our own scripts for the modes, their symmetries and their areas", "known_error": "In our tests on 40 insulators, half of 110 measured Raman lines were met within 1.4%, and nine in ten within 7%; the line of largest area was the one that is measured strongest in 8 of 10 crystals (whose spectra we took from memory), and no efficiency was set against a measured one."}, "notes": ["Strongest means of largest area. Widths aren't calculated, and a narrow line may stand taller.", "Only a few kinds of bond are examined in naming a mode's motion, so it may also stretch others.", "The values leave out spin–orbit coupling.", "The remaining notes are on the crystal's structure and ground state.", "r²SCAN+rVV10 puts Cu's and Ag's filled d levels too high, so such a compound's gap is typically 0.6 to 1.1 eV too narrow, and can close.", "With spin–orbit coupling a gap in r²SCAN+rVV10 is usually too narrow, so it needn't be nearer the real one than the gap without."], "caution": "Some of these results are doubtful; see the notes after them.", "values": {"lines_allowed_by_symmetry": 15, "strongest_line_cm-1": 134, "strongest_line_percent_of_area": 63, "strongest_line_efficiency_1e-9_per_cm_per_sr": 17000, "total_efficiency_1e-9_per_cm_per_sr": 27000, "lines": [{"frequency_cm-1": 54, "symmetry": "E", "area_percent_of_strongest": 11, "kinetic_energy_and_motion": "Te 54%, Cu 27%, In 17%"}, {"frequency_cm-1": 67, "symmetry": "B", "area_percent_of_strongest": 8, "kinetic_energy_and_motion": "Te 43%, In 33%, Cu 23%"}, {"frequency_cm-1": 73, "symmetry": "E", "area_percent_of_strongest": 9, "kinetic_energy_and_motion": "Te 60%, Cu 21%"}, {"frequency_cm-1": 81, "symmetry": "B", "area_percent_of_strongest": 2, "kinetic_energy_and_motion": "Te 57%, Cu 34%"}, {"frequency_cm-1": 134, "symmetry": "A", "area_percent_of_strongest": 100, "kinetic_energy_and_motion": "Te 100%"}, {"frequency_cm-1": 134, "symmetry": "A", "area_percent_of_strongest": "<1", "kinetic_energy_and_motion": "Te 100%"}, {"frequency_cm-1": 143, "symmetry": "E", "area_percent_of_strongest": 2, "kinetic_energy_and_motion": "Cu 77%; stretches Cu–Te"}, {"frequency_cm-1": 146, "symmetry": "A", "area_percent_of_strongest": 2, "kinetic_energy_and_motion": "Te 100%"}, {"frequency_cm-1": 155, "symmetry": "B", "area_percent_of_strongest": 1, "kinetic_energy_and_motion": "Cu 62%, Te 25%; stretches Cu–Te"}, {"frequency_cm-1": 167, "symmetry": "E", "area_percent_of_strongest": 6, "kinetic_energy_and_motion": "Cu 52%, Te 46%; stretches Cu–Te"}, {"frequency_cm-1": 168, "symmetry": "B", "area_percent_of_strongest": 3, "kinetic_energy_and_motion": "Cu 42%, Te 40%, In 17%; stretches Cu–Te"}, {"frequency_cm-1": 173, "symmetry": "E", "area_percent_of_strongest": 4, "kinetic_energy_and_motion": "Te 50%, In 45%"}, {"frequency_cm-1": 183, "symmetry": "B", "area_percent_of_strongest": 12, "kinetic_energy_and_motion": "Te 57%, Cu 21%, In 21%; stretches Cu–Te"}, {"frequency_cm-1": 296, "symmetry": "B", "area_percent_of_strongest": "<1", "kinetic_energy_and_motion": "Al 87%; stretches Al–Te"}, {"frequency_cm-1": 303, "symmetry": "E", "area_percent_of_strongest": "<1", "kinetic_energy_and_motion": "Al 88%; stretches Al–Te"}], "optical_modes_by_where_symmetry_allows_them": {"Raman": "3A", "Raman and infrared": "6B + 6E"}, "mean_electronic_permittivity": 9.87}, "structure": {"cell": {"a": 6.106, "c": 12.182}, "sites": [["Cu", "2a", 0, 0, 0], ["Cu", "2c", 0, 0.5, 0.25], ["In", "2b", 0, 0, 0.5], ["Al", "2d", 0, 0.5, 0.75], ["Te", "8g", 0.2286, 0.2372, 0.1303]], "relaxed_in": "r²SCAN+rVV10", "starting_structure": "a calculated one, made by putting other elements into a structure from the Materials Project or the Crystallography Open Database and relaxing it with the learned potential PET-OMat"}, "ground_state": {"method": "r²SCAN+rVV10", "program": "dft", "energy_above_hull_meV_per_atom": 2, "magnetic_order": "none"}, "notes_on_the_results": {"notes": ["In the vibration at 134 cm⁻¹, with the largest move of an atom taken as 0.1 Å, the first-order changes of length include +0.03 to +0.06 Å for Cu–Te (2.56 to 2.58 Å long), −0.03 Å for Al–Te (2.64 Å long) and −0.08 Å for In–Te (2.80 Å long).", "For the three strongest lines, the sites with at least 15% of the kinetic energy are: Te (100%) in the A line at 134 cm⁻¹; Te (57%), In (21%) and Cu1 (21%) in the B line at 183 cm⁻¹; Te (54%), Cu2 (20%) and In (17%) in the E line at 54 cm⁻¹. An element's sites are numbered in the structure's order.", "With a least direct gap of only 0.99 eV in r²SCAN+rVV10, the Raman strengths are rough, and in our test a gap of 1.2 eV gave ZnO the wrong strongest line. They grow fast as a gap narrows, so any error in the gap shows in them, and a laser of 2.33 eV that is near the real gap, or above it, gives other strengths, by resonance.", "Polar modes are given at their transverse frequencies, with only the Raman area that is scattered within about 15 cm⁻¹ of those. Their longitudinal and oblique waves scatter at other frequencies, up to 313 cm⁻¹, and are left out of the lines, the total and the shares.", "A separate calculation of its harmonic spectrum, by frozen waves, found no imaginary mode at its own wavevectors."]}, "run_times": {"this_property": ["r²SCAN+rVV10 finite-difference Γ-point phonons with their ground state (8 atoms, 5×5×5 k-mesh): 82 s on 16 vCPUs (AMD EPYC).", "r²SCAN DFPT permittivity and Born charges with their ground state (8 atoms, 5×5×5 k-mesh, 7×7×7 k-mesh for the density and further k-points of its own for the field's response): 54 s on 16 vCPUs (AMD EPYC).", "r²SCAN DFPT Raman tensors and χ⁽²⁾ with their ground state (8 atoms, 4×4×4 k-mesh, 9×9×9 k-mesh for the density and further k-points of its own for the field's response): 15 min on 16 vCPUs (AMD EPYC).", "Together these used 4.7 vCPU-hours."]}}